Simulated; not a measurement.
{"material": "amorphous Co₅₉B₃₀Fe₁₁", "nominal_atomic_percent": {"B": 30.0, "Co": 59.0, "Fe": 11.0}, "how_its_cells_were_made": "The learned potential PET-OMat-S 1.0 cooled 4 melts of about 100 atoms (starting temperature 2500 to 2700 K) at 69 to 75 K/ps, with its pressure corrected to DFT's, to 45% of their starting temperature, and then to 300 K in a few ps. VASP, in r²SCAN at one k-point, with collinear spin from a ferromagnetic start, then relaxed each glass's atoms and volume at 0 K. So fast a quench leaves more disorder than a real glass has, and the composition may really crystallise or unmix.", "cell": "Number 2 of 4. One cell's values scatter about the glass's.", "atoms_in_the_cell": {"B": 30, "Co": 60, "Fe": 11}, "structure": {"method": "A learned potential's quench, relaxed in r²SCAN by VASP.", "cubic_cell_side_angstrom": 9.779, "positions_angstrom": {"B": [[6.35, 4.65, 3.0], [2.66, 4.13, 1.55], [4.67, 0.04, 8.9], [2.3, 0.36, 2.13], [0.27, 6.11, 5.91], [7.32, 9.68, 6.25], [1.68, 4.84, 5.48], [1.97, 1.79, 9.34], [2.77, 7.8, 5.44], [3.92, 1.41, 5.58], [0.56, 6.16, 8.32], [7.69, 5.06, 4.11], [6.6, 6.65, 6.78], [0.28, 2.76, 3.1], [9.06, 4.81, 8.31], [4.5, 1.3, 3.69], [5.1, 3.98, 8.69], [8.08, 9.56, 0.8], [3.57, 7.08, 1.58], [3.59, 2.92, 2.6], [5.67, 0.55, 2.63], [0.53, 0.25, 4.77], [8.91, 1.52, 8.28], [1.67, 0.19, 8.2], [9.42, 2.29, 1.51], [6.12, 1.82, 1.27], [3.79, 6.6, 8.25], [9.24, 8.42, 0.2], [2.19, 3.26, 8.27], [0.22, 6.53, 2.67]], "Co": [[1.94, 8.87, 3.81], [7.82, 1.89, 0.22], [8.11, 5.31, 6.27], [0.75, 2.32, 5.12], [0.3, 4.38, 1.79], [2.27, 7.11, 9.45], [0.28, 0.6, 0.06], [2.06, 3.93, 3.6], [5.18, 0.23, 6.84], [9.3, 0.37, 6.57], [8.41, 9.2, 4.41], [5.76, 2.7, 2.92], [4.29, 4.84, 2.76], [5.52, 1.94, 9.1], [1.75, 2.26, 1.5], [2.76, 9.74, 0.15], [8.96, 8.33, 2.24], [4.55, 7.13, 6.39], [8.07, 9.42, 8.57], [7.26, 7.57, 0.56], [2.09, 6.55, 6.91], [2.11, 0.31, 6.09], [6.13, 8.32, 8.02], [3.53, 4.68, 7.74], [0.52, 8.26, 8.28], [3.94, 7.13, 3.71], [4.08, 8.9, 2.22], [6.2, 0.98, 4.77], [7.11, 3.83, 8.23], [0.71, 8.15, 5.75], [3.5, 3.13, 9.74], [8.08, 6.53, 8.44], [9.77, 3.11, 9.38], [3.38, 1.38, 7.91], [8.09, 4.7, 0.4], [5.97, 6.04, 4.48], [2.68, 3.05, 6.14], [4.14, 1.37, 1.56], [1.64, 4.82, 9.59], [2.08, 5.99, 2.03], [4.12, 9.27, 4.83], [5.62, 6.52, 1.84], [5.61, 4.87, 6.52], [9.74, 6.53, 0.57], [8.8, 6.82, 4.35], [0.98, 1.9, 7.56], [6.08, 9.71, 0.64], [2.58, 1.47, 3.86], [8.04, 3.45, 2.68], [5.1, 2.7, 6.87], [3.59, 5.33, 5.22], [6.56, 8.43, 2.96], [5.73, 5.98, 8.65], [7.15, 1.59, 7.23], [3.92, 5.45, 0.35], [1.55, 6.43, 4.29], [6.31, 8.24, 5.31], [0.36, 0.74, 2.88], [7.91, 6.02, 2.32], [8.43, 1.78, 4.59]], "Fe": [[4.41, 3.28, 4.65], [8.84, 3.06, 6.72], [1.47, 8.27, 1.6], [9.59, 4.46, 4.42], [3.24, 8.63, 7.69], [7.74, 0.87, 2.5], [5.94, 3.96, 0.88], [8.37, 7.84, 6.56], [0.87, 4.42, 7.21], [6.88, 3.42, 5.12], [4.62, 7.89, 0.02]]}}, "density": {"method": "The volume that VASP's r²SCAN gave after the learned potential's quench.", "known_error": "Against 31 measured amorphous metals it was 3% high on average, and its root-mean-square error in a change was 9%.", "g_per_cm3": 7.94}}